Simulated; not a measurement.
{"formula": "Ca3Al2Ge2", "space_group": "C2/m", "property": "Bader charges", "method": {"name": "r²SCAN, with Bader's analysis of the density", "program": "our DFT code", "known_error": "In our tests on over 100 crystals, our DFT code's and VASP's mean charges of an element differed by 0.01 e in the median, and by about 0.3 e at most, in perchlorates, where our DFT code's match a calculation with all the electrons."}, "notes": ["A Bader charge is not an oxidation state: in a salt it's usually smaller, and in an alloy it also counts how the atoms share the space.", "Our own script averages the atoms' charges, and gives any maximum of the density on a bond between two like atoms of a non-metal or metalloid to those atoms.", "Electrons between the atoms, as in an electride, count as an atom's unless the density has a maximum there."], "caution": "The crystal's structure or ground state is in some doubt; see the notes after the results.", "values": {"mean_charges_e": {"Ca": 1.36, "Al": -0.25, "Ge": -1.8}, "mean_basin_volumes_Å3": {"Ca": 15.5, "Al": 25.5, "Ge": 39.0}}, "structure": {"cell": {"a": 11.106, "b": 4.465, "c": 7.791, "beta": 114.75}, "sites": [["Ca", "2a", 0, 0, 0], ["Ca", "4i", 0.1762, 0, 0.6224], ["Al", "4i", 0.3102, 0, 0.0692], ["Ge", "4i", 0.4696, 0, 0.652]], "relaxed_in": "r²SCAN", "starting_structure": "a calculated one from the Alexandria database"}, "ground_state": {"method": "r²SCAN", "program": "our DFT code", "energy_above_hull_meV_per_atom": 85, "magnetic_order": "none"}, "notes_on_the_results": {"notes": ["The remaining notes are on the crystal's structure and ground state.", "The crystal lies 85 meV per atom above another structure of this formula, one from the Materials Project in space group Immm."]}, "run_times": {"this_property": ["Our DFT code, r²SCAN single point with Bader charges (7 atoms, 525 k-points): 8 s on 16 vCPUs (Intel Xeon)."]}}